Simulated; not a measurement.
{"formula": "RbCa(NH2)3", "space_group": "C2/c", "property": "Bader charges", "method": {"name": "r²SCAN, with Bader's analysis of the density", "program": "our DFT code", "known_error": "In our tests on over 100 crystals, our DFT code's and VASP's mean charges of an element differed by 0.01 e in the median, and by about 0.3 e at most, in perchlorates, where our DFT code's match a calculation with all the electrons."}, "notes": ["A Bader charge is not an oxidation state: in a salt it's usually smaller, and in an alloy it also counts how the atoms share the space.", "Our own script averages the atoms' charges, and gives any maximum of the density on a bond between two like atoms of a non-metal or metalloid to those atoms.", "The remaining notes are on the crystal's structure and ground state.", "The gap in r²SCAN is typically 20 to 30% too narrow, by our tests."], "values": {"mean_charges_e": {"Rb": 0.84, "Ca": 1.58, "N": -1.37, "H": 0.28}, "mean_basin_volumes_Å3": {"Rb": 27.2, "Ca": 12.6, "N": 19.4, "H": 5.2}}, "structure": {"cell": {"a": 7.096, "b": 11.754, "c": 6.621, "beta": 110.56}, "sites": [["Rb", "4e", 0, 0.2891, 0.25], ["Ca", "4a", 0, 0, 0], ["N", "4e", 0, 0.8399, 0.25], ["N", "8f", 0.2489, 0.0741, 0.3434], ["H", "8f", 0.1156, 0.2146, 0.8237], ["H", "8f", 0.1634, 0.367, 0.6948], ["H", "8f", 0.1519, 0.4916, 0.6017]], "relaxed_in": "r²SCAN", "starting_structure": "a measured one from the Crystallography Open Database"}, "ground_state": {"method": "r²SCAN", "program": "our DFT code", "energy_above_hull_meV_per_atom": 0, "magnetic_order": "none"}, "run_times": {"this_property": ["Our DFT code, r²SCAN single point with Bader charges (22 atoms, 180 k-points): 8 s on 16 vCPUs (AMD EPYC)."]}}